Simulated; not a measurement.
{"molecule": "CaCl2", "what": "The cross section and rate for the ionisation of calcium dichloride by electrons, with its polarisability, in the gas", "formula": "CaCl2", "about": "Each species is calculated as one molecule in vacuum, in its lowest form found. Molecules are chosen to fill series, and some have never been made.", "series": ["The ions of MCl2, in the gas", "The ions of CaX2, in the gas"], "method": {"structure": "The lowest form found of the neutral, a singlet, from starts that the learned potential OrbMol-v2 proposed. It was relaxed in ωB97X-D3(BJ), in PySCF.", "cross_section": "The binary-encounter-Bethe (BEB) model of Kim and Rudd (Phys. Rev. A 50, 3954), a formula with no fitted constant, on the binding and kinetic energies of Hartree–Fock orbitals from PySCF 2.15.1. Those are in def2-TZVP. The level with the largest share (95%) of the orbital that ωB97X-D3(BJ)'s ion lacks is moved to ωB97M-V's vertical ionisation energy, as is any that lies above that, and the others keep Hartree–Fock's energies, which are often too deep. The rates depend strongly on those levels, so they're rougher than the peak. It's the total over all the ions that a collision gives, but leaves out excitation followed by autoionisation. Orbitals of like energies are listed together. Atoms beyond Ne have that basis uncontracted, and SBKJC core potentials, after Huo and Kim (Chem. Phys. Lett. 319, 576). Ionisation from those cores is left out.", "on_G₀W₀'s_levels": "The same sum, on ωB97X-D3(BJ)'s orbitals in that basis, with their binding energies from PySCF's G₀W₀ (density-fitted, by analytic continuation), and with no level moved. Each estimates a band of the photoelectron spectrum, without spin–orbit coupling, though beyond about 20 eV a real band often breaks up into satellites. Levels that DFT puts deeper than 40 eV only keep DFT's energies, and are marked so. A level's make-up is Löwdin's, in the free atoms' orbitals.", "dipole_and_polarisability": "ωB97M-V without its VV10 term, in PySCF, with all electrons in x2c-TZVPPall and diffuse functions. The polarisability is the electronic part alone, from the dipole in small static fields."}, "checks_against_measurements": ["On 13 measured peak cross sections of main-group molecules (etchants, CO2 and halides of Si, Ga, Ge and Sn), BEB on Hartree–Fock's levels is off by a mean of 1.54 Å² (20.6%), and it misses the limits that were set beforehand (20% in values, 50% in their differences, and 85% of those with the right sign). Its mean signed error is -9.8%, and its largest is 3.71 Å². Its differences between related molecules are 38% off, and 10 of the 11 that are clearly not zero have the right sign. On those 13, BEB on G₀W₀'s levels is off by 22.7%, and misses the limits too. On 7 more (alcohols, oxides of nitrogen and C2H2), which are too few to judge, the two are off by 12.5% and 20.6%, or 16.1% and 19.5% with a rough value for SiMe4.", "The rates, and the cross sections away from the peak, aren't checked.", "On 240 measured photoelectron bands up to 20 eV, of 50 small closed-shell molecules with no metal (matched in order), G₀W₀ is off by a mean of 0.24 eV (1.6%) and at most 1.0 eV, which passes the limit of 3% that was set beforehand. On 58 measured first bands of closed shells, many with heavy atoms, G₀W₀ is off by a mean of 0.15 eV (1.3%) and at most 0.5 eV, which passes the limit of 3% that was set beforehand. Radicals' aren't checked.", "On 16 measured polarisabilities (of hydrides, halides, three metallocenes and OsO4), ωB97M-V is off by a mean of 0.31 Å³ (3.6%), which passes the limit of 6% that was set beforehand, as do its trends. It had no case like this one, so this counts as unchecked."], "vertical_ionisation_energy_eV": {"ωB97M-V": 10.86, "PBE0-D3(BJ)": 10.28, "r²SCAN-D4": 10.03, "B2GP-PLYP-D3(BJ)": 10.65, "CCSD(T)": 10.99}, "Hartree–Fock_orbitals_[binding_eV,kinetic_eV,electrons]": [[11.5, 21.4, 4, "moved to the ionisation energy"], [11.7, 21.8, 6], [12.8, 22.2, 2], [27.7, 14.4, 4]], "BEB_cross_section_Å²": {"12 eV": 0.396, "15 eV": 2.39, "20 eV": 5.13, "30 eV": 8.12, "50 eV": 10.1, "70 eV": 10.1, "100 eV": 9.43, "200 eV": 7.0, "500 eV": 3.9, "1000 eV": 2.31}, "its_peak": {"eV": 60, "Å²": 10.2}, "BEB_rate_coefficient_for_Maxwellian_electrons_m³_per_s": {"kT = 2 eV": {"value": 3.2e-16, "with_the_methods'_highest_and_lowest_ionisation_energies": [3e-16, 4.3e-16]}, "kT = 3 eV": {"value": 2.8e-15, "with_the_methods'_highest_and_lowest_ionisation_energies": [2.7e-15, 3.4e-15]}, "kT = 5 eV": {"value": 1.8e-14, "with_the_methods'_highest_and_lowest_ionisation_energies": [1.7e-14, 2e-14]}, "kT = 10 eV": {"value": 8.4e-14, "with_the_methods'_highest_and_lowest_ionisation_energies": [8.3e-14, 9.2e-14]}}, "on_G₀W₀'s_levels": {"G₀W₀_levels_[binding_eV,kinetic_eV,electrons,make-up]": [[11.2, 21.6, 8, "98% Cl 3p"], [11.4, 22.7, 2, "99% Cl 3p"], [12.3, 22.5, 2, "93% Cl 3p"], [23.4, 14.5, 4, "97% Cl 3s"]], "BEB_cross_section_Å²": {"12 eV": 0.497, "15 eV": 2.62, "20 eV": 5.43, "30 eV": 8.66, "50 eV": 10.7, "70 eV": 10.7, "100 eV": 9.93, "200 eV": 7.35, "500 eV": 4.08, "1000 eV": 2.41}, "its_peak": {"eV": 60, "Å²": 10.8}, "BEB_rate_coefficient_for_Maxwellian_electrons_m³_per_s": {"kT = 2 eV": 3.5e-16, "kT = 3 eV": 3e-15, "kT = 5 eV": 1.9e-14, "kT = 10 eV": 8.9e-14}, "agreement": "Its first level, at 11.07 eV, is 2% above ωB97M-V's vertical ionisation energy without its spin–orbit shift. Its peak is 6% above that on Hartree–Fock's levels, and its rate at kT = 3 eV is 9% above theirs."}, "in_ωB97M-V": {"dipole_moment_D": 0.0, "mean_polarisability_Å³": 8.38}, "atoms_in_ωB97X-D3(BJ)_Å": "Ca 0.000 0.000 0.000; Cl -1.226 1.346 1.646; Cl 1.225 -1.346 -1.647", "run_times": ["ωB97X-D3(BJ) relaxations of a neutral species, with its vibrations, and its single points in four functionals and with spin–orbit coupling, and its ions at that structure, its Hartree–Fock orbitals and its dipole in small fields, in PySCF (3 atoms): 106 s on 4 vCPUs (AMD EPYC).", "ωB97X-D3(BJ) single points of a neutral and its cation, with the neutral's Hartree–Fock orbitals and G0W0 levels, in PySCF (3 atoms): 22 s on 4 vCPUs (AMD EPYC)."]}